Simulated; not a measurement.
{"formula": "NaY(SeO3)2", "space_group": "Pna2_1", "property": "electric field gradients and quadrupole couplings", "method": {"name": "r²SCAN", "program": "dft", "known_error": "In our tests on 74 crystals, 83 quadrupole couplings of various elements lay typically 10% from the measured ones, and within 25% four times in five, though small ones can be far off."}, "notes": ["The gradients are for atoms at rest. Vzz is the tensor's principal value of largest size. A coupling is the size of eQVzz/h, for the isotope's tabulated quadrupole moment Q (Stone, IAEA, INDC(NDS)-0833, 2021). A site's number counts its element's sites in the structure's order.", "The remaining notes are on the crystal's structure and ground state.", "The gap in r²SCAN is typically 20 to 30% too narrow, by our tests."], "caution": "Some of these results are doubtful; see the notes after them.", "values": {"sites": {"Na": {"Vzz_1e21_V_per_m2": 1.02, "asymmetry": 0.69, "Vzz_axis": "at 87° to its shortest bond (to O)", "isotope": "23Na", "quadrupole_coupling_size_MHz": 2.57, "highest_NQR_line_MHz": 1.38}, "Y": {"Vzz_1e21_V_per_m2": -3.77, "asymmetry": 0.93}, "Se1": {"Vzz_1e21_V_per_m2": -36.5, "asymmetry": 0.17}, "Se2": {"Vzz_1e21_V_per_m2": -34.4, "asymmetry": 0.03}, "O1": {"Vzz_1e21_V_per_m2": 13.5, "asymmetry": 0.08, "isotope": "17O", "quadrupole_coupling_size_MHz": 8.33, "highest_NQR_line_MHz": 2.5}, "O2": {"Vzz_1e21_V_per_m2": 13.0, "asymmetry": 0.23, "isotope": "17O", "quadrupole_coupling_size_MHz": 8.05, "highest_NQR_line_MHz": 2.39}, "O3": {"Vzz_1e21_V_per_m2": 13.3, "asymmetry": 0.15, "isotope": "17O", "quadrupole_coupling_size_MHz": 8.24, "highest_NQR_line_MHz": 2.46}, "O4": {"Vzz_1e21_V_per_m2": 13.2, "asymmetry": 0.08, "isotope": "17O", "quadrupole_coupling_size_MHz": 8.19, "highest_NQR_line_MHz": 2.45}, "O5": {"Vzz_1e21_V_per_m2": 14.1, "asymmetry": 0.06, "isotope": "17O", "quadrupole_coupling_size_MHz": 8.72, "highest_NQR_line_MHz": 2.61}, "O6": {"Vzz_1e21_V_per_m2": 13.4, "asymmetry": 0.05, "isotope": "17O", "quadrupole_coupling_size_MHz": 8.26, "highest_NQR_line_MHz": 2.48}}}, "structure": {"cell": {"a": 12.778, "b": 8.523, "c": 5.398}, "sites": [["Na", "4a", 0.1188, 0.0105, 0], ["Y", "4a", 0.0845, 0.6764, 0.4484], ["Se", "4a", 0.0816, 0.2651, 0.5027], ["Se", "4a", 0.2029, 0.4694, 0.9554], ["O", "4a", 0.0153, 0.1481, 0.7017], ["O", "4a", 0.0155, 0.4353, 0.5864], ["O", "4a", 0.028, 0.2186, 0.2267], ["O", "4a", 0.1732, 0.9059, 0.403], ["O", "4a", 0.1999, 0.6289, 0.7667], ["O", "4a", 0.215, 0.5482, 0.2451]], "relaxed_in": "r²SCAN", "starting_structure": "a measured one from the Crystallography Open Database"}, "ground_state": {"method": "r²SCAN", "program": "dft", "energy_above_hull_meV_per_atom": 0, "magnetic_order": "none"}, "notes_on_the_results": {"notes": ["Where the asymmetry is near 1, Vzz's sign and axis say little."]}, "run_times": {"this_property": ["r²SCAN single point with electric field gradients (40 atoms, 60 k-points): 23 s on 16 vCPUs (AMD EPYC)."]}}